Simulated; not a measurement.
{"formula": "Zr6Zn5Ga", "space_group": "Immm", "property": "surface energy and work function", "of": {"face": "(0 1 1)", "terminations": ["Zr, with Zn at 0.50 Å, Zr at 1.00 Å, Zn at 1.51 Å, Zr at 2.01 Å, Zn at 2.50 Å, Zr at 3.02 Å and Ga at 3.52 Å beneath it as cut", "Zn, with Zr at 0.50 Å, Zn at 0.98 Å, Zr at 1.50 Å and Ga at 2.01 Å beneath it as cut"]}, "method": {"name": "r²SCAN on a slab", "program": "dft", "known_error": "In our r²SCAN tests, work functions were 0.2 eV too low on average and up to 0.7 (37 faces of 16 crystals), and five elements' mean surface energies within 21% of measurement; compounds' are untested."}, "notes": ["The surface stress is rough: in our test on one face of a metal, it went from 0.8 to 1.9 N/m with the mesh and the thickness.", "The cut breaks 30.1 Zr–Zn (2.85 to 2.88 Å), 13.7 Zr–Zr (3.32 to 3.35 Å), 5.5 Zn–Zn (3.32 Å) and 2.7 Zr–Ga (2.88 Å) bonds per nm², for the two new faces together.", "The slab's two sides differ, so its energy and stress are their means, and any pair of numbers is in the order of the terminations.", "The slab is bare and stoichiometric. A learned potential (PET-OMat) chose its cut and starting positions, from which r²SCAN relaxed it, with its middle held. A reconstruction may have been missed, and no other thickness was tried."], "structure": {"cell": {"a": 4.694, "b": 6.688, "c": 14.083}, "sites": [["Zr", "4g", 0, 0.2491, 0], ["Zr", "8l", 0, 0.2504, 0.3334], ["Zn", "2b", 0, 0.5, 0.5], ["Zn", "4i", 0, 0, 0.1671], ["Zn", "4j", 0.5, 0, 0.3302], ["Ga", "2c", 0.5, 0.5, 0]], "relaxed_in": "r²SCAN", "starting_structure": "a calculated one from the Alexandria database", "slab": {"atoms": 24, "thickness_A": 12.1, "surface_cell": {"a": 4.69, "b": 8.14, "gamma": 73.2}}}, "values": {"mean_surface_energy_J_per_m2": 1.91, "work_function_eV": [3.47, 3.79], "mean_tensile_surface_stress_averaged_over_directions_N_per_m": 1.5, "outer_atoms_move_out_from_slab_middle_A": [{"Zr": -0.28}, {"Zn": -0.07}]}, "ground_state": {"method": "r²SCAN", "program": "dft", "energy_above_hull_meV_per_atom": 34, "magnetic_order": "none"}, "notes_on_the_results": {"notes": ["Another cut of this face gives 1.88 J/m²."]}, "run_times": {"this_property": ["The learned potential PET-OMat, first guess at the structure, which DFT may not use (12 atoms): 8 s on 4 vCPUs (AMD EPYC).", "The learned potential PET-OMat, screening and relaxations of candidate slabs, 3 runs (at most 112 atoms): from 38 s (1 face) to 3.5 min (15 faces) on 16 vCPUs, summing to 4.9 min.", "r²SCAN relaxation in a fixed cell, 5 runs (cell with vacuum): from 36 s (24 atoms, 48 k-points, 7 steps) to 3.1 min (48 atoms, 20 k-points, 6 steps) on 16 vCPUs (Intel Xeon), summing to 8.2 min.", "r²SCAN single point, 9 runs: from 45 s (24 atoms, 108 k-points, cell with vacuum) to 2.7 min (48 atoms, 42 k-points, cell with vacuum) on 16 vCPUs (Intel Xeon), summing to 13 min.", "Together these used 7.1 vCPU-hours.", "These runs were for 5 cuts of its faces together."]}}